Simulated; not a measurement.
{"formula": "Zr3O", "space_group": "P6_322", "property": "phonon-limited electrical resistivity", "method": {"name": "Harmonic phonons and their coupling to the electrons by linear response in r²SCAN, without spin–orbit coupling, and then the Boltzmann equation, whose result our own script scales to the converged plasma energy", "program": "dft", "known_error": "In our tests it gave 0.35 to 1.6 times the measured resistivities of 37 compounds, and typically 0.85 times."}, "notes": ["The mesh of phonons stands for a supercell 11 Å wide. The electrons' smearing of 0.4 eV, with which the phonons were calculated, can hide a weak charge-density wave. For the sums over the Fermi surface, the phonons and their coupling were interpolated onto a much denser mesh.", "The resistivity that is given without an axis is the inverse of the conductivity's mean over directions, the mean free path is a mean too, and the plasma energy a root mean square.", "In our tests on 20 superconductors, λ in r²SCAN was typically 1.5 times the value inferred from experiment.", "The remaining notes are on the crystal's structure and ground state.", "A real form can lie above another if it is made at high pressure or temperature. DFT can also misrank two forms, as r²SCAN puts rutile above anatase, and hcp Co above bcc."], "caution": "Some of these results are doubtful; see the notes after them.", "values": {"resistivity_300K_microohm_cm": 110, "resistivity_by_axis_300K_microohm_cm": {"a": 180, "c": 65}, "resistivity_rise_300K_percent_per_K": 0.37, "resistivity_77K_microohm_cm": 17, "resistivity_of_8nm_wire_along_best_of_three_axes_300K_microohm_cm": 72, "current_weighted_mean_free_path_300K_nm": 2.3, "drude_lifetime_300K_fs": 7.3, "electronic_thermal_conductivity_by_wiedemann_franz_300K_W_per_m_K": 6.6, "plasma_energy_eV": 2.4, "plasma_energy_by_axis_eV": {"a": 1.9, "c": 3.3}, "root_mean_square_fermi_speed_1e6_m_per_s": 0.22, "states_of_both_spins_at_fermi_level_per_eV_per_atom": 0.88, "electron_phonon_coupling_lambda": 0.75, "transport_electron_phonon_coupling": 0.77, "phonon_energy_below_which_half_of_the_transport_coupling_lies_meV": 18, "phonon_energy_below_which_half_of_the_resistivity_at_77K_lies_meV": 14}, "structure": {"cell": {"a": 5.65, "c": 5.197}, "sites": [["Zr", "6g", 0.3399, 0, 0], ["O", "2c", "1/3", "2/3", 0.25]], "relaxed_in": "r²SCAN", "starting_structure": "a calculated one from the Materials Project"}, "ground_state": {"method": "r²SCAN", "program": "dft", "energy_above_hull_meV_per_atom": 7, "magnetic_order": "none"}, "notes_on_the_results": {"notes": ["The density of states is averaged over much less than 0.1 eV, and a mean over that range differs from it.", "In μΩ cm, the resistivity is 1207 times the transport coupling, λ_tr, over the square of the plasma energy in eV, times 0.94 for how fully 300 K excites the phonons, and times 0.76 for the rest: the current favours the states that scatter least, and the bands change within kT of the Fermi level. The rise with temperature and the value at 77 K are by Ziman's formula, which at 77 K lay 10 to 80% above the full Boltzmann equation in our tests.", "The mean free path is so short that a real crystal's resistivity would begin to saturate, below the value given. The wire is a square one along c, the best of three directions at right angles, whose walls scatter every electron diffusely. Wires in other directions may differ: in our two tests on cubic metals, they gave up to 7% more in NiAl, and about twice as much in ReO₃.", "The mean free path isn't scaled to the converged plasma energy, and its convergence with the mesh for the Fermi surface wasn't checked. With an eighth of the points on the mesh for the Fermi surface, the resistivity comes out 2% higher, and changes by up to 4% along single directions, and the wire's differs by 5%. The density of states on the mesh for the Fermi surface is 9% above the converged one, so λ is probably about as much too high. The figure that is given for the states at the Fermi level is the converged one, and not the mesh's. There were 2 runs, in which the phonons' mesh, the k-points and the Fermi surface's mesh stood for supercells of the following widths. At 11, 34 and 90 Å, the Fermi surface wasn't well resolved, and λ was 0.78. The run at 11, 34 and 136 Å gave this result. The phonons' own mesh wasn't refined. At q = (0, 0, 0.5) and q = (0.5, 0, 0.5) in the reciprocal axes of the cell that is given, where a distortion would double the primitive cell, the phonons are merely interpolated, so an instability there could be missed.", "The Fermi level lies on a narrow peak, where the density of states is 40% above its mean over about 0.2 eV either way. The smeared phonons don't feel that peak, and scattering would wash it out, so λ may be too high.", "The remaining notes are on the crystal's structure and ground state.", "The crystal lies 7 meV per atom above another structure of this formula, a measured one (COD 1535864) in space group R-3c."]}, "run_times": {"this_property": ["r²SCAN single point, 2 runs (8 atoms): 5 s (80 k-points) and 14 s (810 k-points) on 4 vCPUs (AMD EPYC).", "r²SCAN relaxation (8 atoms, 7×7×7 k-mesh, 2 steps): 13 s on 4 vCPUs (AMD EPYC).", "r²SCAN DFPT electron–phonon coupling with its ground state, Boltzmann resistivity and Eliashberg equations, 2 runs (8 atoms, 324 k-points, 12-point q-mesh): 20 min (6,144-point fine k- and q-mesh) and 31 min (20,736-point fine k- and q-mesh) on 60 vCPUs (Intel Xeon).", "Together these used 51 vCPU-hours."]}}